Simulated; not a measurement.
{"formula": "Y2Ni2Ga7Ge", "space_group": "I4mm", "property": "Bader charges", "method": {"name": "r²SCAN, with Bader's analysis of the density", "program": "our DFT code", "known_error": "In our tests on over 100 crystals, our DFT code's and VASP's mean charges of an element differed by 0.01 e in the median, and by about 0.3 e at most, in perchlorates, where our DFT code's match a calculation with all the electrons."}, "notes": ["Sites are numbered by element in the order of the structure's list, and are given only where an element's atoms differ by 0.05 e or more.", "A Bader charge is not an oxidation state: in a salt it's usually smaller, and in an alloy it also counts how the atoms share the space.", "Our own script averages the atoms' charges, and gives any maximum of the density on a bond between two like atoms of a non-metal or metalloid to those atoms.", "Electrons between the atoms, as in an electride, count as an atom's unless the density has a maximum there."], "structure": {"cell": {"a": 4.165, "c": 23.908}, "sites": [["Y", "2a", 0, 0, 0], ["Y", "2a", 0, 0, 0.2977], ["Ni", "2a", 0, 0, 0.1426], ["Ni", "2a", 0, 0, 0.8623], ["Ga", "2a", 0, 0, 0.767], ["Ga", "4b", 0, 0.5, 0.0905], ["Ga", "4b", 0, 0.5, 0.1989], ["Ga", "4b", 0, 0.5, 0.4034], ["Ge", "2a", 0, 0, 0.4988]], "relaxed_in": "r²SCAN", "starting_structure": "a calculated one, made by putting other elements into a structure from the Materials Project or the Crystallography Open Database and relaxing it with the learned potential PET-OMat"}, "values": {"mean_charges_e": {"Y": 1.61, "Ni": -0.72, "Ga": -0.13, "Ge": -0.89}, "charges_of_unlike_sites_e": {"Y1": 1.55, "Y2": 1.68, "Ni1": -0.6, "Ni2": -0.84, "Ga1": -0.56, "Ga2": -0.03, "Ga3": -0.04, "Ga4": -0.1}, "mean_basin_volumes_Å3": {"Y": 15.4, "Ni": 15.1, "Ga": 17.6, "Ge": 23.1}}, "ground_state": {"method": "r²SCAN", "program": "our DFT code", "energy_above_hull_meV_per_atom": 16, "magnetic_order": "none"}, "run_times": {"this_property": ["Our DFT code, r²SCAN single point with Bader charges (12 atoms, 576 k-points): 80 s on 4 vCPUs (AMD EPYC)."]}}